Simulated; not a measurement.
{"formula": "NiS", "space_group": "P6_3/mmc", "property": "the elastic constants, and the bulk, shear and Young's moduli", "method": {"name": "small strains, starting from the crystal as relaxed in OFR2", "program": "VASP 6.6.1", "run_in": "OFR2", "as_run": ["VASP strained the relaxed crystal, in OFR2."], "in_general": "The cell is strained slightly along each independent direction, its atoms are relaxed, and the elastic constants are read from the stresses, in the ground state's own method and magnetic order. The moduli are Hill's means for a dense polycrystal at 0 K. They say how a perfect crystal gives at first, and nothing of when it yields or breaks. Our DFT code, VASP or ABINIT gives the forces and stresses, and our own scripts fit the constants to them. Outside our DFT code they also relax the atoms, and they correct VASP's stress for its cutoff."}, "notes": ["VASP strained the relaxed crystal, in OFR2."], "caution": "Some of these results are doubtful; see the notes after them.", "values": {"bulk_modulus_in_GPa": 149, "shear_modulus_in_GPa": 19, "Young's_modulus_in_GPa": 55}, "structure": {"cell": {"a": 3.415, "c": 5.154}, "sites": [["Ni", "2a", 0, 0, 0], ["S", "2c", "1/3", "2/3", 0.25]], "relaxed_in": "OFR2", "starting_structure": "a measured one from the Crystallography Open Database"}, "notes_on_the_results": {"notes": ["Elastic constants in GPa (atoms relaxed under strains of about 2%, x along a and y in the plane of a and b): C₁₁ = 193, C₁₂ = 153, C₁₃ = 107, C₃₃ = 225, C₄₄ = 9.0.", "A polycrystal, by Hill's mean: bulk modulus 149 GPa, shear modulus 19.2 GPa, Young's modulus 55.1 GPa, Poisson's ratio 0.44. The crystal is so anisotropic that the mean is only a rough guide, since Reuss's and Voigt's bounds put the shear modulus between 14.6 and 23.7 GPa."]}, "run_times": {"this_calculation": ["The learned potential PET-OMat, finite-difference Hessian to precondition DFT's relaxation, 4 runs (4 atoms): 1 to 11 s each on 4 vCPUs (AMD EPYC), summing to 23 s.", "VASP, OFR2 relaxation in a fixed cell for the elastic constants, 2 runs (4 atoms, 6,776 k-points, 1 step): 76 s to 2.4 min each on 16 vCPUs.", "VASP, OFR2 relaxation in a fixed cell for the elastic constants, 2 runs (4 atoms, 6,776 k-points, 2 steps): 12 to 15 min each on 32 vCPUs (AMD EPYC).", "Together these used 15 vCPU-hours."]}}